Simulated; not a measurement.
{"formula": "C17H16ClNO2", "space_group": "P-1", "property": "band gap", "method": {"name": "HSE06, without phonons or spin–orbit coupling, but for the values that name the coupling", "program": "dft", "known_error": ""}, "notes": ["Coordinates of k are in the reciprocal axes of the conventional cell."], "structure": {"cell": {"a": 7.848, "b": 8.502, "c": 11.248, "alpha": 105.91, "beta": 95.05, "gamma": 96.85}, "sites": [["C", "2i", 0.0178, 0.4501, 0.1864], ["C", "2i", 0.0136, 0.3967, 0.8231], ["C", "2i", 0.0826, 0.6348, 0.7486], ["C", "2i", 0.1514, 0.3277, 0.7701], ["C", "2i", 0.1996, 0.88, 0.4805], ["C", "2i", 0.1833, 0.1644, 0.7864], ["C", "2i", 0.2151, 0.5629, 0.6912], ["C", "2i", 0.2519, 0.409, 0.7005], ["C", "2i", 0.2814, 0.3138, 0.4275], ["C", "2i", 0.314, 0.8969, 0.0716], ["C", "2i", 0.3373, 0.7964, 0.4143], ["C", "2i", 0.3627, 0.7397, 0.044], ["C", "2i", 0.3604, 0.1461, 0.8326], ["C", "2i", 0.4033, 0.3011, 0.5329], ["C", "2i", 0.4278, 0.0321, 0.1479], ["C", "2i", 0.4094, -0.0109, 0.8064], ["C", "2i", 0.477, 0.2822, 0.9061], ["H", "2i", 0.066, 0.6697, 0.1272], ["H", "2i", 0.0582, 0.7563, 0.7447], ["H", "2i", 0.1099, 0.9098, 0.4129], ["H", "2i", 0.1262, 0.8007, 0.5259], ["H", "2i", 0.1706, 0.3699, 0.4608], ["H", "2i", 0.1877, 0.914, 0.0339], ["H", "2i", 0.2567, 0.9944, 0.5514], ["H", "2i", 0.2368, 0.1904, 0.3635], ["H", "2i", 0.2853, 0.6785, 0.3453], ["H", "2i", 0.2945, 0.6267, 0.6395], ["H", "2i", 0.2748, 0.6339, 0.9842], ["H", "2i", 0.3476, 0.3873, 0.3746], ["H", "2i", 0.3192, 0.885, 0.7481], ["H", "2i", 0.409, 0.8738, 0.3666], ["H", "2i", 0.3906, 0.1544, 0.1701], ["H", "2i", 0.4404, 0.4045, 0.9238], ["O", "2i", 0.0628, 0.0507, 0.7658], ["O", "2i", 0.4583, 0.7651, 0.5076], ["N", "2i", 0.3879, 0.3382, 0.6487], ["Cl", "2i", 0.1833, 0.3601, 0.1131]], "relaxed_in": "r²SCAN+rVV10", "starting_structure": "a measured one from the Crystallography Open Database"}, "values": {"band_gap_eV": 3.63, "gap_type": "indirect, but nearly direct", "valence_top_at": "zone-boundary point k = (0.5, −0.5, 0)", "conduction_bottom_at": "zone-boundary point k = (0, 0.5, 0)", "least_direct_gap_eV": 3.66, "least_direct_gap_at": "zone-boundary point k = (0, 0.5, 0)", "band_gap_with_spin_orbit_eV": 3.63}, "ground_state": {"method": "r²SCAN+rVV10", "program": "dft", "energy_above_hull_meV_per_atom": 229, "band_gap_eV": 2.79, "magnetic_order": "none"}, "notes_on_the_results": {"notes": ["Spin–orbit coupling doesn't change the gap in r²SCAN on this structure, and so is taken not to change HSE06's.", "The remaining notes are on the crystal's structure and ground state.", "Its volume ends 8% smaller than in the measured structure from which it began. The calculation leaves out thermal and zero-point expansion."]}, "run_times": {"this_property": ["HSE06 single point with band energies (74 atoms, 12 k-points, bands at 4 k-points): 58 s on 32 vCPUs (Intel Xeon).", "r²SCAN single point, 2 runs (74 atoms): 7 s (18 k-points) and 28 s (72 k-points) on 16 vCPUs (AMD EPYC).", "r²SCAN single point with band energies, 2 runs (74 atoms, 18 k-points): 16 s (bands at 29 k-points) and 30 s (bands at 81 k-points) on 16 vCPUs (AMD EPYC).", "r²SCAN+SOC single point with band energies (74 atoms, 18 k-points, with a search for the band edges over many further k-points): 34 s on 16 vCPUs (AMD EPYC).", "Together these used 62 vCPU-minutes.", "Of these, the runs added for a study of the band edges with spin–orbit coupling (methods run: r²SCAN, r²SCAN+SOC) used 31 vCPU-minutes.", "A calculation may also rest on runs that weren't added for it."]}}